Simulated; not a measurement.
{"step": "Ti(N(CH3)2)2Cl* → Ti(N(CH3)2)Cl* + N(CH3)2*", "face": "Al₃Ti(110)", "about": "Part of a network of reactions for the thermal atomic layer deposition of Al3Ti on itself. The slab was cut from the crystal at rev-vdW-DF2's lattice (a = 3.833, c = 8.610 Å), and is 8.1 Å thick, with its lowest 57% of atoms held and Al outermost. In rev-vdW-DF2 it had the lowest surface energy of 23 endings of 9 low-index faces that aren't polar, each in its smallest cell, at chemical potentials midway between those of the film's equilibria with its two neighbouring solids. In rev-vdW-DF2's tests of this slab with Cl, CO and an adatom, a finer k-mesh than the energies' moved an energy of adsorption by up to 0.03 eV (1.9%), a wider cell (where the site was the same) by 0.007 eV (0.5%), and more held layers by 0.07 eV (4.5%), where the percentages are of those energies' mean size.", "method": "Plane-wave PAW DFT in our DFT code. rev-vdW-DF2 made the structures and vibrations, from starts that learned potentials proposed, and r²SCAN+rVV10, optB88-vdW and RPBE are single points on those structures. optB88-vdW is close kin to rev-vdW-DF2, so their agreement shows little, and RPBE has no dispersion, so it binds large fragments too weakly. A star marks what is adsorbed. Each fragment is alone in its cell on a clean face, where a film that grows is crowded and rough. Energies are electronic, with no zero-point energy unless they say so. The slab is Al66Ti18, with its lowest 48 atoms held, in a cell of 1.40 nm² by 25 Å, with a dipole correction. Its k-mesh is 2×2 shifted for structures and 3×3 shifted for energies, which are extrapolated from a Gaussian smearing of 0.2 eV. Each energy had a search for lower electronic states. rev-vdW-DF2's also tested for a magnet, and the other methods have spin only where it found one. Wavenumbers are with the slab held still, so by the reduced mass the stretch of a bond to one of its atoms is too low, by up to about half where that atom is much the lighter. Reactants and products are each at their lowest found, and apart, from runs that aren't among those timed here. Atoms count as bonded within 1.22 times the sum of their covalent radii plus 0.1 Å, and hollows of different stacking aren't told apart.", "search": "The learned potential PET-MAD began 18 scans and 40 guesses with the bonds half made, and refined the lowest, which it also tried at 24 other places. Another learned potential climbed from 32 copies of the lowest tops. DFT tried 3 of the lowest paths, and a lower one may exist. Moves between sites and conformers are taken to be faster than the step. One calculator jumped between all these structures, which is the likely cause of any warning on its trajectory's energy.", "known_errors": ["Against 15 barriers of small molecules on Ru, Rh, Ir and NiAl, derived from measurements (three are those of functionals that match molecular beams, one of them RPBE), the mean absolute error was 0.41 eV (46% of the mean size) in rev-vdW-DF2, 0.50 (55%) in r²SCAN+rVV10, 0.35 (39%) in optB88-vdW and 0.16 (18%) in RPBE. On average rev-vdW-DF2 put the 7 from the gas 0.56 eV (77%) too low, the 5 splittings on the surface 0.29 eV (31%) too low and the 3 recombinations 0.28 eV (22%) too high. In rev-vdW-DF2, 29 differences between them of over 0.2 eV (0.87 on average) were 58% off, and 86% had the right sign. So rev-vdW-DF2 missed our pass mark (0.2 eV and 25%, with differences under 50% off and 85% right in sign). RPBE met it. Trends between faces are barely tested. No measured case had a halogen, a precursor or a large ligand, or was on Mo or a silicide.", "In all 26 whole reactions that were checked against tabulated enthalpies (of metal halides, carbonyls and RuO₄), all four methods put the way from the gaseous precursor to the film too far uphill, by a mean 1.6 to 1.9 eV a molecule (47% to 57% of the mean size). Their spread doesn't show this error, and how it's shared among the steps is unknown.", "A random 162 steps were searched again on PET-MAD alone, about three times as hard and from another seed. In rev-vdW-DF2 its top was over 0.1 eV lower (about 14% of a typical barrier) in 24, and that much higher in 11. Only 10 of the lower ones were converged saddles that lead to the products, and those were at most 0.5 eV lower.", "As a test of the program alone, VASP made r²SCAN+rVV10 single points on the same structures for 1099 steps of smaller fragments without spin. Its barriers differed from our DFT code's by a mean 0.004 eV (0.6% of their mean size), and by at most 0.03."], "outcome": "The top is a saddle that was converged on DFT's forces, with a negative curvature along its mode. DFT relaxations from its two sides gave the structures before and after it. Those could stop at 0.05 eV/Å, so either may be a shelf and no true minimum.", "top_above_the_reactants_eV": {"rev-vdW-DF2": 0.87, "r²SCAN+rVV10": 0.84, "optB88-vdW": 0.84, "RPBE": 0.74, "range": "0.13 eV, 16% of their mean size (0.03 eV without RPBE)"}, "reaction_energy_eV": {"rev-vdW-DF2": 0.09, "r²SCAN+rVV10": -0.03, "optB88-vdW": 0.12, "RPBE": -0.05, "range": "0.17 eV, of values near zero (0.15 eV without RPBE)", "signs": "differ, but only by RPBE's"}, "rates": {"about": "By transition-state theory, at kT/h over the highest in free energy of the top and the two sides, with no tunnelling, diffusion or count of equivalent paths. Where two fragments meet, a constant is per site, and is to be multiplied by both coverages. The adsorbate's atoms vibrate harmonically on a rigid slab, with imaginary modes and those under 50 cm⁻¹ raised to that, which understates the entropy of what is loosely bound.", "°C": [200, 300, 400], "forward": {"rev-vdW-DF2_zero_point_change_to_the_top_eV": -0.04, "rev-vdW-DF2_prefactor_over_the_top_at_300_°C_per_s": "5.9e+12", "log10_rate_constant_per_s": {"rev-vdW-DF2": [3.9, 5.5, 6.6], "r²SCAN+rVV10": [4.2, 5.7, 6.8], "optB88-vdW": [4.2, 5.7, 6.8], "RPBE": [5.3, 6.6, 7.6], "range": [1.4, 1.1, 1.0], "range_without_RPBE": [0.3, 0.2, 0.2]}}, "backward": {"rev-vdW-DF2_zero_point_change_to_the_top_eV": -0.02, "rev-vdW-DF2_prefactor_over_the_top_at_300_°C_per_s": "2.2e+12", "log10_rate_constant_per_s": {"rev-vdW-DF2": [4.2, 5.7, 6.7], "r²SCAN+rVV10": [3.3, 4.9, 6.0], "optB88-vdW": [4.8, 6.1, 7.1], "RPBE": [4.1, 5.6, 6.6], "range": [1.5, 1.2, 1.1], "range_without_RPBE": [1.5, 1.2, 1.1]}}}, "in_rev-vdW-DF2": {"apart": {"Ti(N(CH3)2)2Cl*": "Ti to 4 Al and 1 Ti; N to 1 Al (×2)", "Ti(N(CH3)2)Cl*": "Ti to 4 Al and 1 Ti; N to 1 Al; Cl to 1 Al", "N(CH3)2*": "N to 2 Al"}, "along_the_path": {"before": {"eV_against_the_top_on_the_structures_mesh": -0.13, "parting_Ti1–N6_Å": 2.34, "bonded": "Ti to 4 Al and 1 Ti; N to 1 Al (×2); Cl to 1 Al"}, "top": {"eV_against_the_top_on_the_structures_mesh": 0.0, "parting_Ti1–N6_Å": 3.06, "bonded": "Ti to 4 Al and 1 Ti; N to 1 Al (×2); Cl to 1 Al"}, "after": {"eV_against_the_top_on_the_structures_mesh": -0.25, "parting_Ti1–N6_Å": 4.63, "bonded": "Ti to 4 Al and 1 Ti; N to 1 Al (×2); Cl to 1 Al"}}, "at_the_top": {"bonds_to_the_slab_Å": {"Ti1–Al(s)": [2.61, 2.87, 2.94, 3.27], "Ti1–Ti(s)": [2.7], "N6–Al(s)": [1.94], "N15–Al(s)": [2.01], "Cl20–Al(s)": [2.49]}, "own_bonds_Å": {"C2–N6": 1.47, "N6–C7": 1.47, "Ti1–N15": 2.1, "C11–N15": 1.48, "N15–C16": 1.48, "Ti1–Cl20": 2.4}, "bader_charge_e": "not given, as its basins were doubtful", "work_function_eV": {"clean": 4.3, "with_it": 3.85}, "d_band_centre_of_the_bonded_atoms_when_clean_eV": 1.23, "moment_of_the_cell_μB": 0.83, "largest_move_of_a_slab_atom_Å": 0.29, "wavenumbers_cm-1": "56i 65 75 80 90 101 117 133 148 168 181 202 221 226 228 233 262 276 283 323 337 388 472 478 878 893 1016 1024 1066 1070 1089 1109 1112 1121 1196 1200 1379 1381 1402 1405 1410 1416 1424 1430 1434 1437 1447 1455 2838 2850 2875 2888 2902 2921 2929 2937 2966 2978 2981 3000", "structure_Å": "Ti1 0.00 0.00 1.33; C2 -3.41 -0.32 2.81; H3 -3.63 0.58 2.20; H4 -4.37 -0.72 3.18; H5 -2.82 0.00 3.69; N6 -2.68 -1.31 2.01; C7 -2.42 -2.49 2.84; H8 -1.89 -3.26 2.26; H9 -1.80 -2.22 3.72; H10 -3.35 -2.94 3.23; C11 1.21 -2.29 2.94; H12 2.10 -2.90 3.19; H13 0.48 -2.94 2.45; H14 0.77 -1.92 3.89; N15 1.59 -1.17 2.05; C16 2.63 -0.36 2.71; H17 2.27 0.07 3.66; H18 3.52 -0.98 2.93; H19 2.95 0.47 2.06; Cl20 -0.81 1.93 2.50; Ti(s) 0.57 0.35 -1.29; Al(s) -2.12 0.37 -1.14; Al(s) -0.78 -1.96 -0.21; Al(s) -0.79 2.54 0.08; Al(s) 1.97 -1.75 0.17; Al(s) -3.42 -1.68 0.25"}}, "doubts": ["Some of these results are doubtful; see the notes after them."], "notes_on_the_results": {"doubts": ["Ti(N(CH3)2)Cl* has a moment in r²SCAN+rVV10 that differs from rev-vdW-DF2's by over 2 μB, so that energy may include the slab's own magnetism.", "Ti(N(CH3)2)Cl* had the program's warning on its electronic state: unconfirmed state.", "The top has a moment in r²SCAN+rVV10 that differs from rev-vdW-DF2's by over 2 μB, so that energy may include the slab's own magnetism."]}, "run_times": ["a search for a fragment's poses with the learned potential PET-MAD (104 atoms): 744 s on 16 vCPUs (AMD EPYC).", "a search for a step's saddles with the learned potential PET-MAD (104 atoms): 1,118 s on 16 vCPUs (AMD EPYC).", "rev-vdW-DF2 search for a saddle and its ends in our DFT code, with the learned potential PET-MAD choosing the steps (104 atoms): 1,908 s on 16 vCPUs (Intel Xeon).", "rev-vdW-DF2 relaxation of a slab in our DFT code (84 atoms): 22 s on 16 vCPUs (AMD EPYC).", "rev-vdW-DF2 single point on a slab in our DFT code, with a search for lower electronic states, 2 runs (84 atoms): 16 to 228 s each on 16 vCPUs (AMD EPYC).", "r²SCAN+rVV10 single point on a slab in our DFT code, with a search for lower electronic states (84 atoms): 87 s on 16 vCPUs (AMD EPYC).", "optB88-vdW single point on a slab in our DFT code, with a search for lower electronic states (84 atoms): 23 s on 16 vCPUs (AMD EPYC).", "RPBE single point on a slab in our DFT code, with a search for lower electronic states (84 atoms): 21 s on 16 vCPUs (AMD EPYC).", "searches for saddles and their ends with a learned potential, and not DFT (104 atoms): 31 s on one shared H100.", "rev-vdW-DF2 single point on a slab in our DFT code, with a search for lower electronic states (104 atoms): 423 s on 32 vCPUs (AMD EPYC).", "r²SCAN+rVV10 single point on a slab in our DFT code, with a search for lower electronic states (104 atoms): 1,018 s on 32 vCPUs (AMD EPYC).", "optB88-vdW single point on a slab in our DFT code, with a search for lower electronic states (104 atoms): 121 s on 32 vCPUs (Intel Xeon).", "RPBE single point on a slab in our DFT code, with a search for lower electronic states (104 atoms): 59 s on 32 vCPUs (AMD EPYC).", "rev-vdW-DF2 force constants of an adsorbate by finite differences in our DFT code, 4 runs (104 atoms): 864 to 1,630 s each on 16 vCPUs (AMD EPYC, Intel Xeon)."]}